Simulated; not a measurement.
{"property": "core-level binding energies and their shifts (XPS)", "surface": "bare wurtzite ZnO(10-10)", "species": "What this step leaves on the surface.", "step": "Dissociative adsorption, on bare wurtzite ZnO(10-10): AlMe₃ monomer dissociates at its bond to Me", "equation": "AlMe₃ → AlMe₂* + Me*", "notation": "A star marks what is bound to the surface. Me is methyl. AlMe₃ arrives as a monomer. Such compounds can form dimers or chains, and the energies leave out what it takes to part those.", "molecules": ["AlMe₃, trimethylaluminium (TMA)"], "structure_from": "r²SCAN+rVV10 in our DFT code relaxed it, after a search with a learned potential. In that functional the step's energy is -2.86 eV, where a negative one is downhill. That doesn't show that the step occurs, and the product may have lower forms.", "series": ["Core levels after a step on several surfaces: AlMe₃ monomer dissociates at its bond to Me, changing the surface", "Core levels after a step on bare wurtzite ZnO(10-10): MMe₃ dissociates at its bond to Me, changing the central atom M", "Core levels after a step on bare wurtzite ZnO(10-10): AlL₃ dissociates at its bond to L, changing the ligand L", "Core levels after a step on bare wurtzite ZnO(10-10): a precursor of Al dissociates at its bond to Me, changing the rest of the precursor", "Core levels after a step on bare wurtzite ZnO(10-10): AlMe₃ monomer loses one Me after another, the first as it arrives from the gas, changing the number of ligands already lost"], "slab": "The slab was cut from the bulk crystal, with 4 bilayers, of which the lowest 2 are held. Its back is bare and relaxed. Here its cell has 64 Zn, 64 O, Al, 3 C and 9 H in all, on 1.34 nm², which makes 0.75 of the added species per nm².", "definition": "A binding energy is the energy that takes one electron out of that atom's core shell, with the other electrons relaxed and the nuclei held, as in the main line of an X-ray photoelectron spectrum (XPS). It counts from the clean face's vacuum level, with the substrate's own lines held where they are on the clean face, as spectra are aligned in practice. A measured spectrum counts from the sample's Fermi level, and so lies several eV lower, so it's the distances between the lines here, the substrate's included, that compare with one. A shift is this line less the other, so that a positive one is a higher binding energy. Its initial-state part is the change in the depth of the shell's Kohn–Sham level without a hole, and its final-state part is the rest, which is negative where the hole is better screened. Satellites, multiplets and vibrations are left out.", "method": "Plane-wave PAW DFT in VASP 6.6.1, in r²SCAN, HSE06 and PBEsol, all on that one structure, with a cutoff of 450 eV, real-space projectors, Gaussian smearing of 0.05 eV, the Γ point, and the Coulomb kernel cut off across the vacuum. The PAW files are Zn, O, Al_GW, C and H. Each energy is the difference of two self-consistent total energies, with and without the hole (ΔSCF). The hole is spherical and has no spin, and the rest of the core is frozen. The runs have no spin. The electron leaves the slab. Our own classical correction turns the thin slab, with a hole in every cell, into a thick solid with one hole. It treats the hole as a charge in a layered dielectric (after Komsa and Pasquarello, Phys. Rev. Lett. 110, 095505, 2013), whose permittivity is the slab's own answer to a field in r²SCAN. With a hole the bands' fillings are held, with few or no empty bands, so VASP's warnings of too few bands and of their order are expected. The energy is minimised until a step gains under 3 meV, or for at most 16 steps (twice, if those still gain over 30), in PBEsol from the ground state's orbitals, and then in each other functional from the last one's. That aims at the state which grows out of the ground state, though where the hole pulls an empty level down, electrons can drift into it. Charges are Bader's, from critic2, and count the hole's own. They're only a rough guide to a shift, since a hole makes its atom's basin swell, and the border between two atoms of one element moves easily. So a species' gain of Bader electrons overstates what the hole draws from the slab, most of all where its atom is bonded to the surface. A bond here is a distance within about 0.4 Å of the sum of two covalent radii. For H that is 0.3 Å, so a line's fragment may be named without an H that bridges to the surface.", "scale": "The calculation gives only differences, so each functional is made to match one measured line of each element, which no shift depends on: Al 2p3/2 at 72.7 eV from the Fermi level in aluminium (as given by Preobrajenski et al., 2021), with HSE06 made to match r²SCAN on AlCl3 gas instead; C 1s at 290.84 eV in CH4 gas (as given by Wang and Chong, 2025); Zn 2p3/2 at 1021.8 eV from the Fermi level in zinc (as given by the X-Ray Data Booklet), with HSE06 made to match r²SCAN on ZnMe2 gas instead; O 1s at 539.9 eV in H2O gas (as given by Ozaki et al., 2016). ", "known_errors": "Our lab check was on OH, water and small molecules on oxides, half of them on TiO₂. r²SCAN missed 14 measured shifts between two lines of one element in one sample by 0.30 eV on average, or 11% of their mean size (HSE06 by 0.31 eV and PBEsol by 0.29 eV), and by 1.1 at most, and had the right sign in 14 of the 14 of 0.2 eV or more. It missed 4 distances between lines of unlike elements by 0.34 eV on average, or 0.16% (HSE06 by 0.26 eV and PBEsol by 0.53 eV), and by 0.5 at most. That met our own marks. It had no case like this one, with such a species on this sort of substrate, so these values' errors may be larger. The scale of Al and Zn is set in a metallic crystal, and carries over to other materials less well. On such scales r²SCAN's binding energies of gases were off from measurements by -0.1 to +0.1 eV for Sn, -1.2 to -0.3 eV for Ti, -1.1 to -0.3 eV for Cr, +0.3 to +0.4 eV for Fe and +0.2 to +0.9 eV for Co (at most 0.3%), and no other element was tested. A distance between such a line and another element's has that error too, and shifts between like compounds should be surer. On the molecules by which we chose the PAW files, r²SCAN's shifts differed on average from those of all-electron PySCF, whose whole core relaxes, by 0.15 eV for Al (6%; 6 molecules; 0.09 eV in the final-state part alone), 0.05 eV for C (1%; 10 molecules; 0.03 eV in the final-state part alone), 0.14 eV for Zn (6%; 3 molecules; 0.29 eV in the final-state part alone) and 0.03 eV for O (2%; 8 molecules; 0.05 eV in the final-state part alone). In tests on a few insulators and semiconductors, a line moved by 0.03 eV on average and 0.16 at most with the holes twice as far apart, at the same coverage (21 holes, in PBEsol); by 0.03 eV on average and 0.10 at most with a thicker slab (9 holes, in PBEsol); by 0.01 eV on average and 0.08 at most with a finer k-mesh (15 holes, in PBEsol); by 0.03 eV on average and 0.13 at most with a cutoff of 600 eV and exact projectors (9 holes, in r²SCAN). Between our thin slabs of one compound, the distance of the substrate's own lines from each other varies by up to about 0.4 eV (0.7 in SrTiO₃). No shift of a surface species from a free molecule was checked against measurements, and such a one also has the error of the face's vacuum level. The lines are for this coverage, and include the field of the species in the other cells. In three PBEsol tests outside metals, a quarter of the coverage moved a line by 0.14 to 0.37 eV, or 14 to 27% of the species' change to the vacuum level. A line also depends on its structure: bonds 0.02 Å shorter moved one molecule's Hf 4f by 0.22 eV.", "substrate": {"about": "Its own lines are of a hole on one atom near the clean slab's middle, which is only 5 Å under its outermost atoms, moved by their initial-state shifts to the mean of that element's atoms there.", "binding_energy_eV": {"Zn 2p3/2": {"r²SCAN": 1026.1, "HSE06": 1026.16, "PBEsol": 1026.03}, "O 1s": {"r²SCAN": 535.47, "HSE06": 535.37, "PBEsol": 535.62}}, "electronic_permittivity_in_the_slab's_middle_in_r²SCAN": 4.6, "change_of_the_vacuum_level_from_the_clean_face's_in_r²SCAN_eV": -0.03}, "lines": [{"line": "Al 2p3/2", "atom": "Al1", "which_is": "Al in C2H6Al, bonded to 2 C, and to 2 O of the surface", "atoms_like_it_with_itself": 1, "bond_lengths_ang": {"C": [1.95, 2.07], "surface O": [1.83, 1.84]}, "height_over_the_clean_face's_outermost_heavy_atom_ang": 1.2, "binding_energy_eV": {"r²SCAN": 78.6, "HSE06": 78.53, "PBEsol": 78.48}, "shifts": [{"from": "free AlMe3's Al bonded to 3 C", "eV": {"r²SCAN": -0.74, "HSE06": -0.78, "PBEsol": -0.84}, "initial-state_part_in_r²SCAN_eV": 0.75, "final-state_part_in_r²SCAN_eV": -1.49}], "in_r²SCAN": {"bader_charge_without_and_with_the_hole_e": [2.37, 2.56], "species'_gain_of_bader_electrons_with_the_hole": 0.31, "correction_for_the_hole's_images_already_included_eV": 2.6}}, {"line": "C 1s", "atom": "C2", "which_is": "C in CH3, bonded to 3 H, and to Zn of the surface", "atoms_like_it_with_itself": 1, "bond_lengths_ang": {"H": [1.09, 1.09, 1.1], "surface Zn": [1.97]}, "height_over_the_clean_face's_outermost_heavy_atom_ang": 2.0, "binding_energy_eV": {"r²SCAN": 287.87, "HSE06": 287.82, "PBEsol": 288.03}, "shifts": [{"from": "free AlMe3's C bonded to 3 H and Al", "eV": {"r²SCAN": -1.58, "HSE06": -1.66, "PBEsol": -1.52}, "initial-state_part_in_r²SCAN_eV": 0.13, "final-state_part_in_r²SCAN_eV": -1.71}], "in_r²SCAN": {"bader_charge_without_and_with_the_hole_e": [-0.24, -1.17], "species'_gain_of_bader_electrons_with_the_hole": 0.39, "correction_for_the_hole's_images_already_included_eV": 2.68}}, {"line": "C 1s", "atom": "C3", "which_is": "C in C2H6Al, bonded to 3 H and Al, and to Zn of the surface", "atoms_like_it_with_itself": 1, "bond_lengths_ang": {"H": [1.1, 1.1, 1.11], "Al": [2.07], "surface Zn": [2.26]}, "height_over_the_clean_face's_outermost_heavy_atom_ang": 2.1, "binding_energy_eV": {"r²SCAN": 289.07, "HSE06": 289.1, "PBEsol": 289.14}, "shifts": [{"from": "free AlMe3's C bonded to 3 H and Al", "eV": {"r²SCAN": -0.38, "HSE06": -0.38, "PBEsol": -0.41}, "initial-state_part_in_r²SCAN_eV": 1.13, "final-state_part_in_r²SCAN_eV": -1.51}], "in_r²SCAN": {"bader_charge_without_and_with_the_hole_e": [-0.74, -1.37], "species'_gain_of_bader_electrons_with_the_hole": 0.2, "correction_for_the_hole's_images_already_included_eV": 2.7}}, {"line": "C 1s", "atom": "C4", "which_is": "C in C2H6Al, bonded to 3 H and Al", "atoms_like_it_with_itself": 1, "bond_lengths_ang": {"H": [1.09, 1.09, 1.1], "Al": [1.95]}, "height_over_the_clean_face's_outermost_heavy_atom_ang": 2.5, "binding_energy_eV": {"r²SCAN": 288.65, "HSE06": 288.71, "PBEsol": 288.7}, "shifts": [{"from": "free AlMe3's C bonded to 3 H and Al", "eV": {"r²SCAN": -0.8, "HSE06": -0.77, "PBEsol": -0.84}, "initial-state_part_in_r²SCAN_eV": 0.36, "final-state_part_in_r²SCAN_eV": -1.16}], "in_r²SCAN": {"bader_charge_without_and_with_the_hole_e": [-0.69, -1.36], "species'_gain_of_bader_electrons_with_the_hole": 0.13, "correction_for_the_hole's_images_already_included_eV": 2.79}}, {"line": "Zn 2p3/2", "atom": "Zn5", "which_is": "surface Zn bonded to 3 O, and to C of the species", "atoms_like_it_with_itself": 1, "bond_lengths_ang": {"O": [2.01, 2.04, 2.16], "species C": [1.97]}, "height_over_the_clean_face's_outermost_heavy_atom_ang": 0.2, "binding_energy_eV": {"r²SCAN": 1026.0, "HSE06": 1025.96, "PBEsol": 1025.96}, "shifts": [{"from": "the substrate's own line", "eV": {"r²SCAN": -0.1, "HSE06": -0.2, "PBEsol": -0.07}, "initial-state_part_in_r²SCAN_eV": 0.11, "final-state_part_in_r²SCAN_eV": -0.21}], "in_r²SCAN": {"bader_charge_without_and_with_the_hole_e": [1.08, 1.65], "correction_for_the_hole's_images_already_included_eV": 2.48}}, {"line": "Zn 2p3/2", "atom": "Zn6", "which_is": "surface Zn bonded to 3 O, and to C of the species", "atoms_like_it_with_itself": 1, "bond_lengths_ang": {"O": [1.93, 1.94, 2.02], "species C": [2.26]}, "height_over_the_clean_face's_outermost_heavy_atom_ang": 0.0, "binding_energy_eV": {"r²SCAN": 1026.95, "HSE06": 1027.02, "PBEsol": 1026.86}, "shifts": [{"from": "the substrate's own line", "eV": {"r²SCAN": 0.85, "HSE06": 0.86, "PBEsol": 0.83}, "initial-state_part_in_r²SCAN_eV": 0.8, "final-state_part_in_r²SCAN_eV": 0.05}], "in_r²SCAN": {"bader_charge_without_and_with_the_hole_e": [1.23, 1.8], "correction_for_the_hole's_images_already_included_eV": 2.45}}, {"line": "O 1s", "atom": "O7", "which_is": "surface O bonded to 3 Zn, and to Al of the species", "atoms_like_it_with_itself": 2, "bond_lengths_ang": {"Zn": [1.99, 2.02, 2.16], "species Al": [1.84]}, "height_over_the_clean_face's_outermost_heavy_atom_ang": 0.1, "binding_energy_eV": {"r²SCAN": 535.44, "HSE06": 535.34, "PBEsol": 535.57}, "shifts": [{"from": "the substrate's own line", "eV": {"r²SCAN": -0.03, "HSE06": -0.03, "PBEsol": -0.05}, "initial-state_part_in_r²SCAN_eV": -0.28, "final-state_part_in_r²SCAN_eV": 0.25}], "in_r²SCAN": {"bader_charge_without_and_with_the_hole_e": [-1.43, -0.88], "range_of_the_like_atoms'_initial-state_shifts_from_this_one_eV": [0.0, 0.06], "correction_for_the_hole's_images_already_included_eV": 2.46}}], "agreement_of_the_functionals": {"shifts_whose_sign_they_agree_on": 5, "shifts_whose_sign_they_disagree_on": 0, "other_shifts_within_0.1_eV_of_zero_in_one_or_more": 2, "their_mean_span": "0.08 eV, or 12% of the shifts' mean size"}, "clean_face's_top_atoms'_binding_energies_in_r²SCAN_eV": ["O bonded to 3 Zn, 0.0 Å deep: 534.74", "Zn bonded to 3 O, 0.3 Å deep: 1026.92", "Zn bonded to 4 O, 0.8 Å deep: 1025.75", "O bonded to 4 Zn, 1.0 Å deep: 535.83"], "structure": {"about": "In Å, with z along the outward normal. The atoms with lines are numbered, and the rest of the species and the slab's nearest atoms follow.", "cell_ang": [[12.903, 0.0, 0.0], [0.0, 10.392, 0.0], [0.0, 0.0, 23.0]], "atoms": ["Al1 0.00 0.00 0.00", "C2 2.60 -2.59 0.79", "C3 -0.68 -1.74 0.88", "C4 0.06 1.48 1.27", "Zn5 1.88 -2.17 -0.99", "Zn6 -1.31 -1.92 -1.28", "O7 1.47 -0.05 -1.11", "H 0.85 1.36 2.02", "H -0.88 1.60 1.82", "H 0.26 2.45 0.78", "H 2.63 -1.72 1.45", "H 2.02 -3.38 1.27", "H 3.62 -2.97 0.71", "H 0.18 -1.90 1.54", "H -1.51 -1.40 1.50", "H -0.91 -2.79 0.62", "O -1.27 0.10 -1.32", "O -2.94 -2.55 -2.10", "O 0.29 -2.57 -2.17", "Zn 0.24 0.67 -2.50", "Zn 3.24 0.48 -1.93", "O 3.41 -2.62 -2.27", "Zn 4.99 -1.85 -1.55", "Zn 1.79 3.40 -1.58", "Zn 3.42 5.83 -2.05", "O 1.80 5.19 -1.25", "O 0.18 2.60 -2.27", "O -1.40 5.24 -1.24", "Zn -1.41 3.43 -1.59", "Zn 0.21 5.87 -2.08", "Zn -3.02 0.61 -2.04", "Zn 0.23 -2.06 -4.05", "Zn -3.03 5.85 -2.05", "Zn -3.00 -1.99 -4.05", "O 3.35 2.46 -2.16", "O 5.01 5.13 -1.27", "Zn -4.64 -1.82 -1.57", "O 0.18 -0.08 -4.21", "O 3.36 -0.02 -3.93", "Zn 3.38 -1.99 -4.10"]}, "run_times": ["the ground state of a slab in VASP, in PBEsol and then r²SCAN and then HSE06, with its answer to a field (141 atoms): 3,032 s on 16 vCPUs (AMD EPYC).", "a core hole of a slab in VASP, in PBEsol and then r²SCAN and then HSE06, 7 runs (141 atoms): 2,122 to 3,686 s each on 16 vCPUs (AMD EPYC, Intel Xeon)."]}